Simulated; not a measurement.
{"formula": "AuP", "space_group": "Imma", "property": "elastic stiffness", "method": {"name": "r²SCAN, from the stresses under strains of about 1% with the atoms relaxed, at 0 K", "program": "dft", "known_error": "In our tests of r²SCAN on semiconductors and insulators without moments, the bulk modulus was typically 6% from the measured one (167 crystals), and the shear modulus 4%, mostly too high (57)."}, "notes": ["The constants are the independent ones, in Voigt's notation, with x along a and y in the plane of a and b.", "The first three moduli are a polycrystal's, as Hill's means of Reuss's and Voigt's bounds, and they give the sound speeds and the Debye temperature. The hydrostatic bulk modulus is a single crystal's, in the limit of zero pressure. The minimum conductivity is Cahill's estimate of what vibrations alone would carry in the same solid fully disordered, at high temperature, and isn't the crystal's.", "An elastically stable crystal can still have unstable vibrations.", "The values leave out spin–orbit coupling."], "caution": "Some of these results are doubtful; see the notes after them.", "structure": {"cell": {"a": 3.28, "b": 8.631, "c": 6.446}, "sites": [["Au", "4a", 0, 0, 0], ["P", "4e", 0, 0.25, 0.136]], "relaxed_in": "r²SCAN", "starting_structure": "a calculated one from the Alexandria database"}, "values": {"bulk_modulus_GPa": 48.9, "shear_modulus_GPa": 23.4, "young_modulus_GPa": 60.5, "poisson_ratio": 0.29, "elastically_stable": true, "elastic_constants_GPa": {"C11": 114, "C12": 34.3, "C13": 16.0, "C22": 316, "C23": 106, "C33": 40.6, "C44": 54.7, "C55": 10.6, "C66": 21.1}, "density_g_per_cm3": 8.3, "hydrostatic_bulk_modulus_GPa": 10.7, "bulk_modulus_bounds_GPa": [10.7, 87.1], "shear_modulus_bounds_GPa": [8.5, 38.3], "universal_anisotropy_index": 25, "bulk_over_shear_modulus": 2.09, "young_moduli_along_x_y_z_GPa": [107, 38.4, 4.8], "linear_compressibilities_along_x_y_z_per_TPa": [2.76, -40.9, 130], "longitudinal_sound_speed_km_per_s": 3.11, "transverse_sound_speed_km_per_s": 1.68, "mean_sound_speed_km_per_s": 1.87, "debye_temperature_K": 197, "minimum_lattice_thermal_conductivity_W_per_m_K": 0.45}, "ground_state": {"method": "r²SCAN", "program": "dft", "energy_above_hull_meV_per_atom": 0, "magnetic_order": "none"}, "notes_on_the_results": {"notes": ["The crystal is so anisotropic that its polycrystal's moduli are only a rough guide.", "The remaining notes are on the crystal's structure and ground state.", "At its size, the gap in r²SCAN is typically 20 to 40% too narrow, by our tests, and can be under half the real one."]}, "run_times": {"this_property": ["r²SCAN relaxation in a fixed cell for the elastic constants, 6 runs (4 atoms, 640 k-points, 3 steps): 8 to 11 s each on 16 vCPUs (AMD EPYC), summing to 60 s."]}}